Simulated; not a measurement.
{"formula": "Ca2Au15Sn2", "space_group": "R-3m", "property": "plasma frequency and Fermi velocity", "method": {"name": "r²SCAN", "program": "The DFT code and BoltzTraP2 26.3.1", "known_error": "In our tests on 28 metals, its plasma frequencies missed the measured ones by 13% in the median and were mostly too high, most of all in the magnets Fe and FeSn, at 1.7 and 2.6 times the measured."}, "notes": ["BoltzTraP2 interpolated the bands from 3560 irreducible k-points. The sums over the Fermi surface are at 300 K, without spin–orbit coupling. The plasma frequency is Drude's, unscreened. All electrons are taken to have one mean free path λ, which isn't calculated. Correlations that make electrons heavier are left out."], "values": {"plasma_frequency_eV": 4.26, "rms_fermi_velocity_1e5_m_per_s": 6.38, "resistivity_times_mean_free_path_1e-16_ohm_m2": 18.4, "lowest_plasma_frequency_eV": 3.85, "highest_plasma_frequency_eV": 5.0, "resistivity_times_mean_free_path_along_best_axis_1e-16_ohm_m2": 14.4, "resistivity_times_mean_free_path_along_worst_axis_1e-16_ohm_m2": 21.3}, "structure": {"cell": {"a": 9.775, "c": 13.93}, "sites": [["Ca", "6c", 0, 0, 0.3561], ["Au", "9d", 0.5, 0, 0.5], ["Au", "18f", 0.3409, 0, 0], ["Au", "18h", 0.1627, 0.8373, 0.5029], ["Sn", "6c", 0, 0, 0.1025]], "relaxed_in": "r²SCAN", "starting_structure": "a calculated one from the Alexandria database"}, "ground_state": {"method": "r²SCAN", "program": "dft", "energy_above_hull_meV_per_atom": 35, "magnetic_order": "none"}, "notes_on_the_results": {"notes": ["The plasma frequency is 3.85 eV in the ab plane and 5.00 along c, with a root mean square of 4.26. On their own k-mesh, these sums have 0.35 states per eV and atom at the Fermi level.", "The resistivity times λ is 21.3 × 10⁻¹⁶ Ω m² in the ab plane and 14.4 along c, with a harmonic mean of 18.4."]}, "run_times": {"this_property": ["r²SCAN single point with band energies, 18 runs (19 atoms, 112 k-points): from 19 s (bands at 31 k-points) to 3.7 min (bands at 416 k-points) on 16 vCPUs (Intel Xeon), summing to 38 min.", "BoltzTraP2, band interpolation and Boltzmann transport, 5 runs (19 atoms, 8 bands): from 4 s (31 irreducible k-points) to 15 s (1,248 irreducible k-points) on 4 vCPUs (AMD EPYC), summing to 37 s.", "BoltzTraP2, band interpolation and Boltzmann transport (19 atoms, 8 bands, 3,560 irreducible k-points): 52 s on 32 vCPUs (Intel Xeon).", "Together these used 11 vCPU-hours."]}}